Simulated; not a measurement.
{"material": "SnS₂ on WTeS", "family": "stacked monolayers of unlike semiconductors", "design": {"first": "WTeS", "second": "SnS2"}, "what": "The band offsets of one monolayer on another. The barrier for an electron is the second sheet's conduction edge less the first's, and for a hole the first's valence edge less the second's. Where a sheet's two faces are of different elements, the one named last faces the other sheet. A polar sheet's free structure may be given either way up. No sheet's stability was tested. Structures are Cartesian, in Å.", "method": "Each free sheet is relaxed in r²SCAN+rVV10 within its structure type, after a rough relaxation in PBEsol. Its band edges against the vacuum are HSE06's, with r²SCAN's shift by spin–orbit coupling. A slightly strained common cell, relaxed in r²SCAN+rVV10, adds the dipole that joining makes. It stands for a twisted or incommensurate stack, on which the spacing and binding depend. The sheets' mixing of states and screening of each other are left out, as are excitons, and an alloy is one ordered cell. All is in VASP, without spin polarisation.", "check_against_measurements": {"summary": "No barrier for electrons was scored against a measurement in this family. Five between dichalcogenides of Mo, W or Pt were missed by 0.07 eV on average (Baranowski 2017, Li 2021, Catanzaro 2023, Zhao 2024, Zhang 2025). The one that was found for another sheet, from MoS₂ into BN, is converted from two measurements for holes that disagree (Xing 2020, Huberich 2026), and the calculation is 1.3 eV under their mean. The barrier for holes failed its check, mostly through doubtful measurements that it missed by up to 2.8 eV, as from WSe₂ into SnS₂ (Zribi 2019). It was 0.4 to 0.5 eV too small into BN from three dichalcogenides (Ulstrup 2019, Sushko 2020, Magorrian 2022), and 0.4 too large from MoSe₂ into PbI₂ (Xiao 2020). From WS₂ into GaS it is 0.97 eV, against 0.58 for stoichiometric GaS and 0.92 for a sulphur-poor film (Lu 2021). The least change below is a guess from those misses. No binding energy was checked.", "properties": {"barrier for electrons": {"bar": "unchecked", "least_change_taken_as_resolved": "0.6 eV"}}, "failed": {"barrier for holes": "an error in a change of 1.12 eV, against a bar of 0.35 and 1.07 for predicting no change, mostly through three doubtful measurements among nine"}}, "caution": "Some of these results are doubtful; see the notes after them.", "first": {"name": "WTeS", "formula": "WTeS", "structure_type": "trigonal prisms, like MoS₂", "edges_against_the_facing_vacuum_eV": {"r2SCAN": {"valence": -5.868, "conduction": -4.512}, "HSE06": {"valence": -6.12, "conduction": -4.383}, "HSE06_with_spin_orbit_shift": {"valence": -6.078, "conduction": -4.428}}, "edges_in_this_cell's_zone": ["0.06 Å⁻¹ from Γ", "K"], "gap_eV": 1.649, "least_direct_gap_eV": 1.746, "vacuum_rise_from_far_to_facing_side_eV": 1.481, "before_relaxing": {"symbols": ["S", "W", "Te"], "cell": [[3.1702, 0.0, 0.0], [-1.5851, 2.745474, 0.0], [0.0, 0.0, 17.635568]], "positions": [[0.0, 1.830316, 7.0], [0.0, 0.0, 8.583144], [0.0, 1.830316, 10.635568]]}, "relaxed": {"symbols": ["S", "W", "Te"], "cell": [[3.349885, 0.0, 0.0], [-1.674943, 2.901086, 0.0], [0.0, 0.0, 17.371237]], "positions": [[-0.0, 1.934057, 7.0], [-0.0, 0.0, 8.476005], [-0.0, 1.934057, 10.371237]]}}, "second": {"name": "SnS2", "formula": "SnS2", "structure_type": "octahedra, like CdI₂", "edges_against_the_facing_vacuum_eV": {"r2SCAN": {"valence": -7.094, "conduction": -5.125}, "HSE06": {"valence": -7.396, "conduction": -4.936}, "HSE06_with_spin_orbit_shift": {"valence": -7.391, "conduction": -4.934}}, "edges_in_this_cell's_zone": ["0.28 Å⁻¹ from Γ", "M"], "gap_eV": 2.457, "least_direct_gap_eV": 2.74, "vacuum_rise_from_far_to_facing_side_eV": 0.0, "before_relaxing": {"symbols": ["S", "Sn", "S"], "cell": [[3.4892, 0.0, 0.0], [-1.7446, 3.021736, 0.0], [0.0, 0.0, 16.753491]], "positions": [[-0.0, 2.014491, 7.0], [0.0, 0.0, 8.376745], [1.7446, 1.007245, 9.753491]]}, "relaxed": {"symbols": ["S", "Sn", "S"], "cell": [[3.656027, 0.0, 0.0], [-1.828014, 3.166213, 0.0], [0.0, 0.0, 16.933342]], "positions": [[-0.0, 2.110808, 7.0], [-0.0, 0.0, 8.466671], [1.828014, 1.055404, 9.933342]]}}, "alignment": "type II, with electrons in SnS₂ and holes in WTeS, 1.15 eV apart", "barriers_from_first_into_second_eV": {"electron": -0.502, "hole": 1.31}, "stack": {"principal_strains": [[-0.0186, -0.0186], [0.0197, 0.0197]], "spacing_A": 3.413, "rigid_binding_meV_per_A2": 14.98, "rise_of_second_sheet_by_the_dipole_eV": 0.003, "before_relaxing": {"symbols": ["S", "W", "Te", "S", "W", "Te", "S", "W", "Te", "S", "W", "Te", "S", "W", "Te", "S", "W", "Te", "S", "W", "Te", "S", "W", "Te", "S", "W", "Te", "S", "Sn", "S", "S", "Sn", "S", "S", "Sn", "S", "S", "Sn", "S", "S", "Sn", "S", "S", "Sn", "S", "S", "Sn", "S"], "cell": [[9.863095, 0.0, 0.0], [-4.931548, 8.541693, 0.0], [0.0, 0.0, 23.706579]], "positions": [[0.0, 1.898154, 10.371237], [0.0, 0.0, 8.895232], [0.0, 1.898154, 7.0], [-1.643849, 4.745385, 10.371237], [-1.643849, 2.847231, 8.895232], [-1.643849, 4.745385, 7.0], [-3.287698, 7.592615, 10.371237], [-3.287698, 5.694462, 8.895232], [-3.287698, 7.592615, 7.0], [3.287699, 1.898154, 10.371237], [3.287698, 0.0, 8.895232], [3.287699, 1.898154, 7.0], [1.64385, 4.745385, 10.371237], [1.643849, 2.847231, 8.895232], [1.64385, 4.745385, 7.0], [0.0, 7.592615, 10.371237], [0.0, 5.694462, 8.895232], [0.0, 7.592615, 7.0], [6.575397, 1.898154, 10.371237], [6.575397, 0.0, 8.895232], [6.575397, 1.898154, 7.0], [4.931548, 4.745385, 10.371237], [4.931548, 2.847231, 8.895232], [4.931548, 4.745385, 7.0], [3.287699, 7.592615, 10.371237], [3.287699, 5.694462, 8.895232], [3.287699, 7.592615, 7.0], [5.946055, 0.983495, 16.706579], [7.355068, 2.610484, 15.239908], [5.241547, 3.017232, 13.773237], [3.128027, 3.423979, 16.706579], [4.537041, 5.050967, 15.239908], [2.42352, 5.457715, 13.773237], [-2.508027, 8.304946, 16.706579], [3.832534, 1.390242, 15.239908], [1.719013, 1.79699, 13.773237], [0.31, 5.864463, 16.706579], [1.719014, 7.491451, 15.239908], [-0.394507, 7.898199, 13.773237], [-0.394507, 2.203737, 16.706579], [1.014507, 3.830725, 15.239908], [-1.099014, 4.237473, 13.773237], [3.832534, 7.084704, 16.706579], [0.31, 0.17, 15.239908], [8.059575, 0.576748, 13.773237], [6.650562, 4.644221, 16.706579], [-1.80352, 6.271209, 15.239908], [5.946054, 6.677957, 13.773237]]}, "relaxed": {"symbols": ["S", "W", "Te", "S", "W", "Te", "S", "W", "Te", "S", "W", "Te", "S", "W", "Te", "S", "W", "Te", "S", "W", "Te", "S", "W", "Te", "S", "W", "Te", "S", "Sn", "S", "S", "Sn", "S", "S", "Sn", "S", "S", "Sn", "S", "S", "Sn", "S", "S", "Sn", "S", "S", "Sn", "S"], "cell": [[9.863095, 0.0, 0.0], [-4.931548, 8.541693, 0.0], [0.0, 0.0, 23.725031]], "positions": [[-0.001483, 1.898738, 10.427743], [-0.000384, 0.000405, 8.926599], [-0.000145, 1.897918, 7.003194], [-1.648152, 4.749475, 10.416342], [-1.644516, 2.847249, 8.925312], [-1.644907, 4.745096, 7.000605], [-3.284908, 7.596043, 10.422642], [-3.290062, 5.696533, 8.923734], [-3.288118, 7.593393, 7.001802], [3.290636, 1.897873, 10.427003], [3.288958, 0.001189, 8.923099], [3.288228, 1.898727, 7.002469], [1.640314, 4.74199, 10.421965], [1.643808, 2.84519, 8.92581], [1.644321, 4.744259, 7.001386], [0.003459, 7.58983, 10.411699], [-0.000346, 5.692989, 8.920787], [0.000667, 7.593027, 7.0], [6.575967, 1.898092, 10.427382], [6.57779, 0.000196, 8.924133], [6.575384, 1.898537, 7.002685], [4.930574, 4.746747, 10.428075], [4.932322, 2.847929, 8.926353], [4.93099, 4.745232, 7.002579], [3.287824, 7.589772, 10.426591], [3.286873, 5.693311, 8.925578], [3.288195, 7.592273, 7.002754], [5.947336, 0.983288, 16.721694], [7.355008, 2.608821, 15.277754], [5.241151, 3.016752, 13.831542], [3.127577, 3.423173, 16.722652], [4.538242, 5.051125, 15.277659], [2.426079, 5.461209, 13.837464], [-2.510782, 8.305187, 16.722091], [3.83192, 1.391044, 15.277586], [1.718505, 1.797191, 13.831976], [0.310992, 5.864632, 16.723576], [1.720573, 7.491388, 15.279037], [-0.399487, 7.90109, 13.842978], [-0.3944, 2.202292, 16.725031], [1.014422, 3.830056, 15.278915], [-1.093052, 4.233526, 13.841393], [3.833007, 7.087533, 16.722284], [0.309408, 0.1717, 15.277719], [8.059313, 0.578552, 13.831709], [6.651553, 4.644068, 16.723502], [-1.803919, 6.271653, 15.280082], [5.94268, 6.672651, 13.836607]]}}, "notes_on_the_results": {"warnings": ["One barrier is too near zero for this method to settle the type of alignment."]}, "run_times": ["r²SCAN+rVV10 relaxation of a free sheet in VASP, on 10×10 k-points (3 atoms): 247 s on 16 vCPUs (Intel Xeon).", "r²SCAN and HSE06 bands of a free sheet in VASP, on 18×18 k-points, 2 runs (3 atoms): 174 to 421 s each on 16 vCPUs (AMD EPYC, Intel Xeon).", "r²SCAN bands of a free sheet with spin–orbit coupling in VASP, on 36×36 k-points, 2 runs (3 atoms): 240 to 406 s each on 16 vCPUs (Intel Xeon).", "r²SCAN+rVV10 relaxation of a free sheet in VASP, on 9×9 k-points (3 atoms): 256 s on 16 vCPUs (AMD EPYC).", "r²SCAN+rVV10 search for the stack's spacing in VASP, on 3×3 k-points (48 atoms): 818 s on 16 vCPUs (AMD EPYC).", "r²SCAN+rVV10 relaxation of the stack in VASP, on 3×3 k-points (48 atoms): 2,618 s on 16 vCPUs (AMD EPYC).", "r²SCAN+rVV10 energy and dipole of the stack in VASP, on 3×3 k-points (48 atoms): 1,205 s on 16 vCPUs (AMD EPYC).", "r²SCAN+rVV10 energy and dipole of the stack's lower sheet in VASP, on 3×3 k-points (27 atoms): 1,056 s on 16 vCPUs (AMD EPYC).", "r²SCAN+rVV10 energy and dipole of the stack's upper sheet in VASP, on 3×3 k-points (21 atoms): 421 s on 16 vCPUs (AMD EPYC)."]}